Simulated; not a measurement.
{"material": "amorphous La₀.₈Mg₀.₂O₁.₄ on 4H-SiC", "family": "amorphous insulators on GaN and silicon carbide", "design": {"channel": "4H-SiC", "host": "La", "guest": "Mg", "share": 0.2, "nitrogen": 0}, "what": "one cell of amorphous La₀.₈Mg₀.₂O₁.₄", "formula": "La32Mg8O56", "method": "Quenched from the melt with the learned potential PET-MAD, which also gave the vibrations, and relaxed with its cell in r²SCAN (our DFT code). The gap with vibrations is from one snapshot, so its difference from the gap at rest is noisy. A gap is at Γ. It passes over one filled level for every 20 anions, and up to as many empty ones that are spread over fewer than ten atoms. The optical permittivity is from r²SCAN in VASP.", "check_against_measurements": {"summary": "Barriers for holes were compared with 18 photoemission values from three groups, mostly of simple oxides on GaN. A change of insulator within one group's values was 0.63 eV off, against 1.03 eV for predicting no change, but among the metal oxides alone it was hardly better than predicting no change. Barriers for electrons failed the same check (1.6 eV off, no better than no change), and oxynitrides, the interface's own dipole and the other properties are unchecked.", "properties": {"barrier for holes": {"bar": "missed, with an error in a change of 0.63 eV, where 0.5 was allowed and predicting no change gives 1.03", "least_change_taken_as_resolved": "0.65 eV"}}, "failed": {"barrier for electrons": "an error in a change of 1.63 eV, against a bar of 0.50 and 1.60 for predicting no change"}}, "known_limit": "Against 12 measured cases on GaN and SiC, ten of this method's conduction edges were within about 0.8 eV, as often high as low. MgO's was about 3 eV too low, and that of an oxide of Al and Ti 1.5 eV too high. So a change in the barrier for electrons between insulators was no better than predicting none.", "caveats": ["By our own rule, a cell is partly crystallised if its cations' strongest Bragg peak is over half a perfect crystal's. Glassy ones have 0.15 to 0.4 of it, and some lie between.", "The hybrid's gaps of these glasses can miss those of real films by about 2 eV either way. Silica's is 9.9 eV against a measured 8.9 (Afanas'ev and Stesmans, 2000), and MgO's barriers on GaN are 2.3 eV for holes and 0.1 for electrons, against a measured 1.2 and 2.8 (Supardan and colleagues, 2019)."], "quench_ps": 13.8, "partly_crystallised": false, "density_g_cm3": 5.506, "optical_permittivity_zz": 3.843, "gap_ev": {"r2scan": 3.738, "hse06": 4.707, "dielectric_dependent_pbe0": 5.532, "dielectric_dependent_pbe0_with_vibrations": 5.295}, "cations": {"La": {"anions_around": 6.156, "median_bond_angstrom": 2.455}, "Mg": {"anions_around": 4.25, "median_bond_angstrom": 2.005}}, "largest_force_left_ev_angstrom": 0.029, "structure_from_learned_potential": {"lattice_angstrom": [[11.805, 0.0, 0.0], [0.0, 11.805, 0.0], [0.0, 0.0, 11.805]], "sites_fractional": [["O", 0.0989, 0.722, 0.476], ["La", 0.7557, 0.1523, 0.1266], ["O", 0.1508, 0.9765, 0.5547], ["Mg", 0.2954, 0.6891, 0.1438], ["La", 0.2637, 0.1249, 0.4374], ["O", 0.0321, 0.4509, 0.2437], ["O", 0.6262, 0.2145, 0.298], ["La", 0.4534, 0.1682, 0.2044], ["O", 0.6312, 0.1351, 0.7294], ["O", 0.0645, 0.5789, 0.6898], ["O", 0.1889, 0.7587, 0.0307], ["O", 0.6687, 0.7414, 0.2686], ["O", 0.4936, 0.325, 0.8433], ["Mg", 0.6955, 0.0878, 0.3801], ["La", 0.2957, 0.9382, 0.0018], ["La", 0.4855, 0.8934, 0.4979], ["O", 0.3956, 0.0501, 0.5893], ["Mg", 0.1466, 0.8722, 0.4304], ["La", 0.7167, 0.5541, 0.2374], ["Mg", 0.9648, 0.3204, 0.3399], ["O", 0.9144, 0.1217, 0.994], ["O", 0.6197, 0.6206, 0.8182], ["La", 0.8199, 0.8336, 0.3616], ["La", 0.0253, 0.66, 0.1113], ["La", 0.1141, 0.1953, 0.8598], ["O", 0.1838, 0.1962, 0.6004], ["O", 0.7736, 0.4005, 0.739], ["O", 0.3682, 0.5651, 0.0668], ["O", 0.3737, 0.2758, 0.3574], ["O", 0.8228, 0.4388, 0.3731], ["O", 0.671, 0.9422, 0.4602], ["O", 0.4853, 0.6959, 0.5307], ["La", 0.09, 0.1115, 0.167], ["La", 0.1825, 0.686, 0.8393], ["O", 0.5682, 0.3349, 0.541], ["La", 0.9821, 0.5655, 0.4147], ["O", 0.6101, 0.5556, 0.0526], ["O", 0.7451, 0.9928, 0.2441], ["La", 0.5767, 0.8844, 0.1812], ["La", 0.2228, 0.4035, 0.2756], ["O", 0.2336, 0.3298, 0.787], ["O", 0.0949, 0.5388, 0.9539], ["O", 0.7945, 0.1514, 0.5052], ["O", 0.9063, 0.6712, 0.2733], ["La", 0.0008, 0.1148, 0.5437], ["Mg", 0.5313, 0.339, 0.3807], ["O", 0.1477, 0.9806, 0.309], ["O", 0.424, 0.3227, 0.0725], ["La", 0.257, 0.9789, 0.714], ["La", 0.7658, 0.3427, 0.5397], ["La", 0.9801, 0.7718, 0.6311], ["O", 0.0991, 0.8561, 0.7732], ["O", 0.13, 0.028, 0.9695], ["La", 0.4684, 0.231, 0.6758], ["O", 0.8274, 0.6856, 0.5158], ["La", 0.142, 0.3898, 0.6204], ["La", 0.5654, 0.9723, 0.8516], ["O", 0.2919, 0.064, 0.157], ["La", 0.7578, 0.7178, 0.9543], ["O", 0.9765, 0.331, 0.518], ["La", 0.6414, 0.434, 0.8959], ["La", 0.2989, 0.6486, 0.4497], ["O", 0.591, 0.8293, 0.9878], ["O", 0.8547, 0.7075, 0.7822], ["La", 0.28, 0.4238, 0.9481], ["La", 0.9286, 0.5159, 0.8137], ["Mg", 0.4853, 0.4711, 0.1315], ["La", 0.752, 0.9941, 0.6342], ["La", 0.9572, 0.3682, 0.0633], ["La", 0.464, 0.6778, 0.9259], ["O", 0.9748, 0.327, 0.8572], ["O", 0.9148, 0.8042, 0.0363], ["O", 0.4622, 0.996, 0.3166], ["O", 0.1982, 0.4737, 0.4574], ["La", 0.6504, 0.675, 0.6335], ["O", 0.2285, 0.6114, 0.2687], ["O", 0.3087, 0.8374, 0.41], ["La", 0.8124, 0.201, 0.8328], ["O", 0.3569, 0.8369, 0.8341], ["O", 0.7674, 0.979, 0.8462], ["O", 0.3773, 0.0916, 0.8532], ["O", 0.9153, 0.2309, 0.2098], ["La", 0.9567, 0.9434, 0.905], ["O", 0.5457, 0.4698, 0.2825], ["O", 0.5573, 0.092, 0.0359], ["O", 0.9613, 0.1034, 0.736], ["O", 0.9114, 0.9276, 0.5255], ["Mg", 0.4591, 0.2056, 0.9507], ["O", 0.6104, 0.8596, 0.68], ["O", 0.3343, 0.5729, 0.8261], ["Mg", 0.3124, 0.9279, 0.2669], ["O", 0.1226, 0.2336, 0.3361], ["O", 0.1387, 0.2821, 0.0489], ["O", 0.3839, 0.8275, 0.1514], ["O", 0.8638, 0.5557, 0.0171], ["O", 0.7595, 0.3086, 0.9962]]}, "structure_after_r2scan": {"lattice_angstrom": [[12.027, -0.069, -0.277], [-0.069, 11.86, 0.19], [-0.277, 0.19, 11.713]], "sites_fractional": [["O", 0.0997, 0.7218, 0.4698], ["La", 0.7576, 0.154, 0.1326], ["O", 0.1464, 0.9716, 0.5526], ["Mg", 0.3013, 0.6892, 0.1449], ["La", 0.2578, 0.1259, 0.4431], ["O", 0.0351, 0.4576, 0.2465], ["O", 0.6276, 0.2115, 0.3004], ["La", 0.4544, 0.1703, 0.2036], ["O", 0.6412, 0.1244, 0.7196], ["O", 0.0537, 0.5753, 0.6858], ["O", 0.1805, 0.7587, 0.0412], ["O", 0.67, 0.7395, 0.2591], ["O", 0.5204, 0.3064, 0.8338], ["Mg", 0.6894, 0.0772, 0.384], ["La", 0.2932, 0.9388, 0.0045], ["La", 0.4846, 0.8977, 0.5074], ["O", 0.3928, 0.054, 0.5937], ["Mg", 0.1518, 0.8718, 0.4275], ["La", 0.7162, 0.555, 0.2263], ["Mg", 0.9696, 0.3236, 0.3388], ["O", 0.9165, 0.1223, 0.9968], ["O", 0.6258, 0.618, 0.8054], ["La", 0.8174, 0.8303, 0.3601], ["La", 0.0162, 0.6592, 0.1115], ["La", 0.1079, 0.1961, 0.8556], ["O", 0.1702, 0.1856, 0.6261], ["O", 0.7748, 0.3991, 0.7319], ["O", 0.3696, 0.5766, 0.0556], ["O", 0.3758, 0.2711, 0.3575], ["O", 0.8221, 0.4393, 0.3658], ["O", 0.6714, 0.9268, 0.4677], ["O", 0.4895, 0.6983, 0.5296], ["La", 0.0934, 0.1166, 0.1638], ["La", 0.1769, 0.6911, 0.8513], ["O", 0.5766, 0.336, 0.5337], ["La", 0.9757, 0.5655, 0.4206], ["O", 0.6047, 0.5508, 0.0412], ["O", 0.7405, 0.9914, 0.2482], ["La", 0.5716, 0.884, 0.1792], ["La", 0.2249, 0.4052, 0.2891], ["O", 0.2349, 0.3292, 0.8028], ["O", 0.0849, 0.5389, 0.9601], ["O", 0.7936, 0.1445, 0.5064], ["O", 0.905, 0.673, 0.2721], ["La", 0.9963, 0.1125, 0.5436], ["Mg", 0.5346, 0.3371, 0.3737], ["O", 0.1568, 0.9881, 0.3096], ["O", 0.4221, 0.327, 0.0609], ["La", 0.2534, 0.9857, 0.7166], ["La", 0.7698, 0.3362, 0.5305], ["La", 0.9899, 0.7761, 0.6255], ["O", 0.096, 0.8618, 0.7796], ["O", 0.1301, 0.0339, 0.9735], ["La", 0.4859, 0.2294, 0.6633], ["O", 0.8334, 0.6804, 0.5115], ["La", 0.1401, 0.3903, 0.6314], ["La", 0.5633, 0.9771, 0.8533], ["O", 0.2953, 0.067, 0.1559], ["La", 0.7535, 0.7362, 0.9366], ["O", 0.9779, 0.3326, 0.5169], ["La", 0.6484, 0.4351, 0.8947], ["La", 0.3046, 0.6485, 0.4591], ["O", 0.5793, 0.8257, 0.9846], ["O", 0.852, 0.7238, 0.7667], ["La", 0.2641, 0.4293, 0.96], ["La", 0.9191, 0.5227, 0.8071], ["Mg", 0.4833, 0.4744, 0.1218], ["La", 0.7571, 0.9819, 0.6435], ["La", 0.959, 0.3713, 0.0605], ["La", 0.4634, 0.6724, 0.9018], ["O", 0.9747, 0.3306, 0.8523], ["O", 0.9123, 0.8034, 0.0327], ["O", 0.4693, 0.9979, 0.3208], ["O", 0.2139, 0.4669, 0.4734], ["La", 0.6607, 0.6811, 0.624], ["O", 0.258, 0.6017, 0.2766], ["O", 0.3105, 0.841, 0.4179], ["La", 0.8118, 0.2057, 0.8323], ["O", 0.3433, 0.8306, 0.8384], ["O", 0.7632, 0.9593, 0.8609], ["O", 0.3764, 0.0846, 0.8606], ["O", 0.9198, 0.2331, 0.21], ["La", 0.9587, 0.946, 0.9078], ["O", 0.5525, 0.4652, 0.2721], ["O", 0.5589, 0.0946, 0.0419], ["O", 0.946, 0.0985, 0.7361], ["O", 0.9084, 0.9264, 0.5243], ["Mg", 0.4554, 0.2077, 0.9461], ["O", 0.6029, 0.8592, 0.6915], ["O", 0.3161, 0.5734, 0.8174], ["Mg", 0.3179, 0.9333, 0.2717], ["O", 0.1219, 0.2348, 0.3471], ["O", 0.1374, 0.2873, 0.056], ["O", 0.3801, 0.8325, 0.1595], ["O", 0.8542, 0.5607, 0.005], ["O", 0.7677, 0.3095, 0.9971]]}, "run_times": ["r²SCAN and HSE06 on the channel's crystal in our DFT code (8 atoms): 8 s on 16 vCPUs (Intel Xeon).", "melt, quench and vibrations of the glass with PET-MAD, 6 runs (96 atoms): 672 to 782 s each on 4 vCPUs (Intel Xeon).", "r²SCAN relaxation of the glass in our DFT code, 6 runs (96 atoms): 94 to 1,003 s each on 16 vCPUs (AMD EPYC).", "levels of the glass in our DFT code, once with HSE06 and twice with dielectric-dependent PBE0, 6 runs (96 atoms): 298 to 543 s each on 16 vCPUs (AMD EPYC, Intel Xeon).", "melt and quench of the insulator on the channel with PET-MAD, 10 runs (264 atoms): 1,046 to 1,795 s each on 16 vCPUs (AMD EPYC).", "r²SCAN relaxation of the stack in our DFT code, 10 runs (360 atoms): 270 to 713 s each on 16 vCPUs (AMD EPYC, Intel Xeon)."]}